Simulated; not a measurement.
{"formula": "PbHg2CdF8", "space_group": "I-4m2", "property": "spin–orbit splittings at the band edges", "method": {"name": "r²SCAN with spin–orbit coupling", "program": "dft", "known_error": "In our tests on 11 semiconductors with no atom heavier than tellurium, r²SCAN's split-off energies were typically 5% under the measured ones (in Carrier and Wei, arXiv:cond-mat/0403409), while its gaps are usually too narrow, and its spin splittings have had only one test against measurement (Sakano et al., arXiv:1205.3005)."}, "notes": ["The bands, and so the gap, were made self-consistent with spin–orbit coupling, with no atom moved.", "Coordinates of k are in the reciprocal axes of the conventional cell.", "The remaining notes are on the crystal's structure and ground state.", "Without spin–orbit coupling, the gap in r²SCAN of a halide of Tl or Pb is typically about 10% too narrow."], "values": {"r²SCAN_gap_without_the_coupling_eV": 2.44, "r²SCAN_gap_with_the_coupling_eV": 2.43, "valence_top_at": "zone-boundary point k = (0.5, 0.5, 0.5)", "conduction_bottom_at": "Γ", "valence_spin_splitting_meV": 0, "conduction_spin_splitting_meV": 0, "conduction_spin_splitting_coefficient_α_eV_Å": "under 0.05"}, "structure": {"cell": {"a": 5.59, "c": 11.202}, "sites": [["Pb", "2a", 0, 0, 0], ["Hg", "2b", 0, 0, 0.5], ["Hg", "2c", 0, 0.5, 0.25], ["Cd", "2d", 0, 0.5, 0.75], ["F", "16j", 0.2396, 0.2481, 0.63]], "relaxed_in": "r²SCAN", "starting_structure": "a calculated one from the Alexandria database"}, "ground_state": {"method": "r²SCAN", "program": "dft", "energy_above_hull_meV_per_atom": 7, "magnetic_order": "none"}, "notes_on_the_results": {"notes": ["Without the coupling, neither edge is a threefold level that lies clear of the other bands, so no split-off energy is given.", "Spins at the valence edge: the band's two branches lie within 1 meV of each other. The edge is a valley away from the k-points at which time reversal makes them meet, so it has no linear coefficient.", "Spins at the conduction edge: the band's two branches lie within 1 meV of each other. Near Γ they have no splitting that is linear in k, or one with a coefficient under 0.05 eV Å. The fit gives about 0.005, which is too small to be resolved here."]}, "run_times": {"this_property": ["r²SCAN+SOC single point with band energies (12 atoms, 75 k-points, with a search for the band edges over many further k-points): 50 s on 16 vCPUs (Intel Xeon)."]}}